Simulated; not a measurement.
{"formula": "Y13Al2", "space_group": "P-1", "property": "magnetic ground state among collinear orders", "method": {"name": "r²SCAN", "program": "dft", "known_error": "On metals with no moment on V to Ni or in an f shell in our tests, it told rightly whether a magnet has a net moment or is an antiferromagnet in 4 of 7, gave moments to 7 of 18 that have no magnetic order, and made weak magnets' moments several times too large. Its competing phases and elements may have used any of our builds. Put on one zero, their energies agreed within 0.13 meV per atom in nine of ten, but about one magnetic run in fifty ended in another state."}, "notes": ["The moments are spins alone, and a site's is that within a sphere whose radius is about 0.4 of its atom's shortest bond.", "A label such as Y2 counts that element's sites, in the structure's order.", "r²SCAN can give a metal moments that are too large, or that the real one lacks, and can choose the wrong order."], "caution": "Some of these results are doubtful; see the notes after them.", "values": {"magnetic_order": "antiferromagnetic", "kind_of_order_is_decided_in_this_method": true, "net_moment_μB_per_formula_unit": 0.0, "site_moments_μB": {"Y2": [0.07, -0.07], "Y5": [0.2, -0.2], "Y7": [0.06, -0.06]}, "list_of_orders": [{"order": "the ground state's order (spins opposed in all of the Y5–Y5 pairs at 3.40 Å)", "energy_meV_per_magnetic_atom": -35}, {"order": "spins opposed in none of the Y4–Y4 pairs at 5.21 Å and all of the Y1–Y4 pairs at 5.41 Å (0.2 μB on only 1/7 of the Y)", "energy_meV_per_magnetic_atom": -24}, {"order": "spins opposed in none of the Y6–Y6 pairs at 3.32 Å, all of the Y5–Y5 pairs at 3.40 Å, all of the Y4–Y5 pairs at 3.43 Å, all of the Y4–Y4 pairs at 5.21 Å, none of the Y1–Y4 pairs at 5.41 Å and all of the Y4–Y6 pairs at 6.07 Å (0.2 μB on only 1/7 of the Y)", "energy_meV_per_magnetic_atom": -15.5}, {"order": "spins opposed in all of the Y6–Y6 pairs at 3.32 Å and all of the Y5–Y5 pairs at 3.40 Å", "energy_meV_per_magnetic_atom": -6.9}, {"order": "parallel spins (0.2 μB on only 5/7 of the Y)", "energy_meV_per_magnetic_atom": 0}]}, "structure": {"cell": {"a": 6.699, "b": 8.537, "c": 9.159, "alpha": 64.33, "beta": 89.34, "gamma": 80.31}, "sites": [["Y", "1a", 0, 0, 0], ["Y", "2i", 0.0344, 0.5041, 0.6959], ["Y", "2i", 0.229, 0.0047, 0.5784], ["Y", "2i", 0.2546, 0.1995, 0.162], ["Y", "2i", 0.2765, 0.6425, 0.9643], ["Y", "2i", 0.4433, 0.1735, 0.8179], ["Y", "2i", 0.4759, 0.3952, 0.3862], ["Al", "2i", 0.1618, 0.7785, 0.3566]], "relaxed_in": "r²SCAN", "starting_structure": "a calculated one from the Alexandria database"}, "ground_state": {"method": "r²SCAN", "program": "dft", "energy_above_hull_meV_per_atom": 103}, "notes_on_the_results": {"notes": ["By their coarse meshes of k-points, the list's energies can be several meV off.", "Spins are opposed in all of the Y5–Y5 pairs at 3.40 Å and in all at 4.65 Å. The spins form alternating (100) layers, 3.0 to 3.6 Å apart.", "This is the lowest state found from 36 collinear starts. The list's distances and energies, per magnetic atom, are from rougher runs with fewer k-points, on the structure relaxed from parallel spins. With the two compared states relaxed and with the full k-points, this state lies 41 meV per magnetic atom below parallel spins. The list leaves out further states, from −11.9 up. The atoms that count as magnetic here are 15% of the Y."]}}